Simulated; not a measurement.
{"material": "amorphous Mg₀.₈Hf₀.₂O₁.₂ on Si", "family": "amorphous insulators on silicon, germanium and other cubic channels", "design": {"channel": "Si", "host": "Mg", "guest": "Hf", "share": 0.2, "nitrogen": 0}, "what": "one periodic stack of amorphous Mg₀.₈Hf₀.₂O₁.₂ and Si(001), with two interfaces", "formula": "Hf12Mg48O88Si88", "method": "A stack is periodic, with two abrupt interfaces on Si(001), and has no native oxide, interlayer, hydrogen or fixed charge. The insulator has just enough extra anions to take the electrons of the faces' cut bonds. The insulator was melted and quenched between the faces by the learned potential PET-MAD, with every mass set to 25 u, under restraints that keep the channel whole, its back bonds free of anions, the anions apart and the film unpolarised. Then r²SCAN relaxed it for up to about eight steps at one k-point, with the channel's inner planes held, and lined up the two sides by the potentials at their atoms. The insulator's edges are medians over 6 cells of the glass alone, which PET-MAD quenched and r²SCAN relaxed. They are from PBE0 with 1/ε∞ of exact exchange, in one snapshot of PET-MAD's zero-point and 300 K vibrations. The channel's edges are HSE06's at r²SCAN's lattice, with the valence edge raised as spin–orbit coupling raises r²SCAN's. The code is our DFT code, but for the channel's lattice and spin–orbit shift and the glass's ε∞, which are VASP's.", "check_against_measurements": {"summary": "This method failed its check, against internal photoemission from one group on 12 channels and photoemission from seven groups on silicon. Between channels, a change in the insulator's conduction edge over the channel's valence edge was 0.68 eV off (root mean square), where 0.5 was allowed and predicting no change gives 0.70. A change of insulator was 0.69 eV off for electrons, against 0.64, and 0.87 for holes, against 0.92. Without silica, both were about twice as far off as predicting no change. Against internal photoemission, the conduction edges of insulators other than silica lay 0.5 eV too low on silicon, on average, and 0.5 eV too high on germanium. Barriers for holes were 0.7 eV too high on average, and Al₂O₃'s and HfO₂'s on silicon 0.9 to 2.3 eV too high. Nine of the alloy channels weren't compared, SiGe among them. The channel's gap, which the barrier for electrons subtracts, is unchecked, as are the density, the permittivity and the bonds.", "properties": {}}, "caveats": ["The potential feels no long-range field, and it sets where the ions near the interface end up, and so the interface's dipole. Melting eight pairs again in r²SCAN moved their mean barriers by up to 0.7 eV, and the standard errors leave that out.", "A stack has a gap if r²SCAN gives it over 0.3 eV at its one k-point. The others are averaged in, and the mean is unsound if they are the majority.", "By our own rule, a cell is partly crystallised if its cations' strongest Bragg peak is over half a perfect crystal's. Glassy ones have 0.15 to 0.4 of it, and some lie between.", "The hybrid's gaps of these glasses can miss those of real films by about 2 eV either way. Silica's is 9.9 eV against a measured 8.9 (Afanas'ev and Stesmans, 2000)."], "against_photoemission": "This very pair wasn't compared. In the check's MgO on Si, the insulator's conduction edge over the channel's valence edge is 0.80 eV below one group's measured value, and the barrier for holes is 0.31 eV above what follows from that group's gap of the insulator. This design may miss by another amount.", "this_stack": {"electron_barrier_ev": 1.634, "hole_barrier_ev": 3.187, "r2scan_gap_at_one_k_point_ev": 1.24}, "mean_of_all_stacks": {"electron_barrier_ev": 1.344, "hole_barrier_ev": 3.477, "percent_with_a_gap": 100.0}, "partly_crystallised": false, "strongest_bragg_peak_of_the_cations": 0.228, "mean_atom_of_the_channel_faces": {"bonds_to_insulator_anions": 2.0, "bonds_to_insulator_cations": 0.062, "bonds_along_the_face": 0.0, "share_with_under_four_bonds": 0.0}, "largest_force_left_ev_angstrom": 0.109, "quench_ps": 13.8, "structure_from_learned_potential": {"lattice_angstrom": [[10.88, 0.0, 0.0], [0.0, 10.88, 0.0], [0.0, 0.0, 30.913]], "sites_fractional": [["Si", 0.0358, 0.0104, 0.4339], ["Si", 0.2322, 0.2274, 0.4403], ["Si", 0.0226, 0.5299, 0.4449], ["Si", 0.2426, 0.7295, 0.442], ["Si", 0.5353, 0.0248, 0.444], ["Si", 0.7595, 0.2165, 0.439], ["Si", 0.5191, 0.525, 0.4437], ["Si", 0.731, 0.7291, 0.4418], ["Si", 0.1246, 0.3789, 0.4004], ["Si", 0.3828, 0.1243, 0.3985], ["Si", 0.143, 0.8683, 0.3944], ["Si", 0.378, 0.6214, 0.3965], ["Si", 0.6346, 0.3728, 0.4026], ["Si", 0.8861, 0.1136, 0.3912], ["Si", 0.6252, 0.8734, 0.3987], ["Si", 0.8781, 0.6266, 0.3984], ["Si", 0.0036, 0.2549, 0.3522], ["Si", 0.2585, 0.0026, 0.3519], ["Si", 0.0014, 0.7519, 0.3528], ["Si", 0.2508, 0.4971, 0.3531], ["Si", 0.5044, 0.2552, 0.3546], ["Si", 0.7488, 0.9942, 0.3515], ["Si", 0.4993, 0.7517, 0.3529], ["Si", 0.7519, 0.4994, 0.3544], ["Si", 0.125, 0.125, 0.3079], ["Si", 0.375, 0.375, 0.3079], ["Si", 0.125, 0.625, 0.3079], ["Si", 0.375, 0.875, 0.3079], ["Si", 0.625, 0.125, 0.3079], ["Si", 0.875, 0.375, 0.3079], ["Si", 0.625, 0.625, 0.3079], ["Si", 0.875, 0.875, 0.3079], ["Si", 0.0, 0.0, 0.264], ["Si", 0.25, 0.25, 0.264], ["Si", 0.0, 0.5, 0.264], ["Si", 0.25, 0.75, 0.264], ["Si", 0.5, 0.0, 0.264], ["Si", 0.75, 0.25, 0.264], ["Si", 0.5, 0.5, 0.264], ["Si", 0.75, 0.75, 0.264], ["Si", 0.125, 0.375, 0.22], ["Si", 0.375, 0.125, 0.22], ["Si", 0.125, 0.875, 0.22], ["Si", 0.375, 0.625, 0.22], ["Si", 0.625, 0.375, 0.22], ["Si", 0.875, 0.125, 0.22], ["Si", 0.625, 0.875, 0.22], ["Si", 0.875, 0.625, 0.22], ["Si", 0.0, 0.25, 0.176], ["Si", 0.25, 0.0, 0.176], ["Si", 0.0, 0.75, 0.176], ["Si", 0.25, 0.5, 0.176], ["Si", 0.5, 0.25, 0.176], ["Si", 0.75, 0.0, 0.176], ["Si", 0.5, 0.75, 0.176], ["Si", 0.75, 0.5, 0.176], ["Si", 0.125, 0.125, 0.132], ["Si", 0.375, 0.375, 0.132], ["Si", 0.125, 0.625, 0.132], ["Si", 0.375, 0.875, 0.132], ["Si", 0.625, 0.125, 0.132], ["Si", 0.875, 0.375, 0.132], ["Si", 0.625, 0.625, 0.132], ["Si", 0.875, 0.875, 0.132], ["Si", 0.9985, 0.0026, 0.0872], ["Si", 0.2467, 0.2523, 0.0868], ["Si", 0.9952, 0.5037, 0.0872], ["Si", 0.2473, 0.7553, 0.0869], ["Si", 0.4989, 0.9979, 0.089], ["Si", 0.7416, 0.2587, 0.0887], ["Si", 0.4978, 0.5014, 0.0858], ["Si", 0.7482, 0.7489, 0.0858], ["Si", 0.1167, 0.3764, 0.043], ["Si", 0.3747, 0.1226, 0.0455], ["Si", 0.1275, 0.8857, 0.0408], ["Si", 0.3687, 0.6261, 0.0424], ["Si", 0.6238, 0.381, 0.039], ["Si", 0.8633, 0.1296, 0.0477], ["Si", 0.6155, 0.8703, 0.0431], ["Si", 0.8732, 0.6271, 0.0394], ["Si", 0.9749, 0.2586, 0.0019], ["Si", 0.2846, 0.9825, 0.9959], ["Si", 0.0107, 0.7512, 0.9979], ["Si", 0.211, 0.5314, 0.0009], ["Si", 0.5079, 0.2302, 0.0006], ["Si", 0.7167, 0.0253, 0.0054], ["Si", 0.4786, 0.7606, 0.9959], ["Si", 0.7804, 0.4744, 0.9925], ["O", 0.4005, 0.0749, 0.5714], ["Mg", 0.3042, 0.0788, 0.6232], ["Mg", 0.4882, 0.4869, 0.6128], ["Mg", 0.8885, 0.3653, 0.5236], ["Mg", 0.5933, 0.0417, 0.6558], ["O", 0.5956, 0.3503, 0.6352], ["O", 0.9489, 0.8525, 0.6336], ["Hf", 0.3773, 0.5738, 0.7003], ["O", 0.4411, 0.3885, 0.7135], ["Hf", 0.8257, 0.2257, 0.8569], ["O", 0.523, 0.7027, 0.9493], ["O", 0.9616, 0.2617, 0.6652], ["Mg", 0.1217, 0.8385, 0.656], ["Mg", 0.3396, 0.5844, 0.8605], ["O", 0.1162, 0.053, 0.8006], ["O", 0.6664, 0.5321, 0.8429], ["Mg", 0.0245, 0.201, 0.7719], ["O", 0.8458, 0.0684, 0.89], ["Mg", 0.3472, 0.7983, 0.7876], ["O", 0.9677, 0.2375, 0.5574], ["Hf", 0.5787, 0.7356, 0.6239], ["O", 0.2758, 0.0369, 0.9466], ["Mg", 0.7054, 0.6158, 0.7066], ["O", 0.6992, 0.2031, 0.7174], ["Hf", 0.4368, 0.1118, 0.9057], ["O", 0.2484, 0.4879, 0.9532], ["O", 0.7269, 0.8226, 0.8734], ["O", 0.8818, 0.3658, 0.9818], ["O", 0.0268, 0.1704, 0.9638], ["O", 0.3541, 0.0096, 0.8532], ["Mg", 0.7558, 0.4356, 0.6102], ["Mg", 0.5535, 0.3631, 0.8496], ["Mg", 0.9491, 0.0107, 0.9444], ["O", 0.4544, 0.4689, 0.8924], ["O", 0.165, 0.7869, 0.7811], ["O", 0.2927, 0.2566, 0.4883], ["O", 0.8422, 0.913, 0.7515], ["O", 0.7583, 0.7218, 0.658], ["Hf", 0.558, 0.6008, 0.7957], ["O", 0.6311, 0.6212, 0.4573], ["Hf", 0.6255, 0.3598, 0.6986], ["O", 0.1131, 0.6915, 0.6139], ["O", 0.1951, 0.2238, 0.6261], ["O", 0.9757, 0.4945, 0.4935], ["Mg", 0.2387, 0.9058, 0.893], ["O", 0.0799, 0.9865, 0.8985], ["O", 0.1263, 0.1231, 0.4547], ["Mg", 0.3638, 0.6551, 0.5275], ["Mg", 0.2578, 0.6013, 0.606], ["O", 0.1692, 0.3041, 0.7995], ["Mg", 0.5462, 0.7902, 0.8903], ["O", 0.9082, 0.7081, 0.5594], ["O", 0.9473, 0.8602, 0.8263], ["Mg", 0.7132, 0.1401, 0.7763], ["Mg", 0.1273, 0.6039, 0.9151], ["Mg", 0.805, 0.9381, 0.6053], ["O", 0.0305, 0.8096, 0.7126], ["O", 0.227, 0.5426, 0.5458], ["O", 0.0045, 0.0781, 0.7232], ["O", 0.9952, 0.5777, 0.6892], ["O", 0.774, 0.7781, 0.4886], ["Mg", 0.8084, 0.549, 0.8844], ["O", 0.0186, 0.2352, 0.8642], ["O", 0.9451, 0.4848, 0.5961], ["Mg", 0.4639, 0.0274, 0.8021], ["O", 0.44, 0.6781, 0.7499], ["O", 0.6952, 0.7157, 0.7722], ["Hf", 0.0528, 0.4187, 0.8303], ["O", 0.6567, 0.836, 0.576], ["O", 0.9885, 0.9587, 0.4797], ["Hf", 0.1075, 0.6454, 0.7356], ["O", 0.6548, 0.4864, 0.7502], ["Mg", 0.5901, 0.4352, 0.5363], ["Mg", 0.3185, 0.3085, 0.6638], ["Mg", 0.0365, 0.3071, 0.609], ["O", 0.6459, 0.1246, 0.4529], ["Mg", 0.9925, 0.038, 0.8482], ["Hf", 0.0276, 0.9269, 0.7637], ["Mg", 0.9628, 0.1132, 0.513], ["O", 0.6365, 0.9943, 0.8025], ["O", 0.5232, 0.9531, 0.9139], ["O", 0.2368, 0.2401, 0.7164], ["Hf", 0.3215, 0.349, 0.7654], ["O", 0.6144, 0.1275, 0.9879], ["O", 0.1837, 0.4805, 0.8692], ["Mg", 0.6929, 0.9961, 0.9067], ["Mg", 0.9032, 0.8056, 0.8942], ["Mg", 0.3211, 0.3998, 0.5253], ["Mg", 0.3525, 0.1022, 0.7219], ["Mg", 0.3551, 0.103, 0.5137], ["Mg", 0.3626, 0.8654, 0.6947], ["O", 0.7788, 0.9727, 0.9624], ["Mg", 0.9037, 0.8604, 0.5211], ["O", 0.4498, 0.3632, 0.5659], ["O", 0.3881, 0.9443, 0.7512], ["O", 0.8485, 0.2364, 0.4804], ["O", 0.3261, 0.4808, 0.6442], ["O", 0.967, 0.8217, 0.9547], ["Mg", 0.0774, 0.716, 0.8349], ["O", 0.3102, 0.7716, 0.4854], ["Mg", 0.2489, 0.1486, 0.8274], ["O", 0.4597, 0.7186, 0.837], ["O", 0.4362, 0.2619, 0.9557], ["O", 0.5862, 0.1937, 0.8831], ["O", 0.8555, 0.0108, 0.5508], ["Mg", 0.9334, 0.4087, 0.7019], ["O", 0.6906, 0.2837, 0.8139], ["O", 0.5441, 0.5947, 0.669], ["Hf", 0.7558, 0.8584, 0.8053], ["O", 0.1087, 0.639, 0.9822], ["O", 0.4868, 0.9972, 0.4929], ["Mg", 0.1135, 0.153, 0.6793], ["O", 0.2567, 0.7144, 0.6894], ["O", 0.7328, 0.3443, 0.5536], ["O", 0.2846, 0.2209, 0.886], ["O", 0.874, 0.4117, 0.8523], ["Mg", 0.7813, 0.4288, 0.7936], ["O", 0.2314, 0.9804, 0.6695], ["O", 0.0429, 0.5784, 0.7935], ["O", 0.2367, 0.5072, 0.7384], ["O", 0.7307, 0.5171, 0.9444], ["Mg", 0.3216, 0.3726, 0.9152], ["O", 0.4397, 0.1511, 0.6621], ["Mg", 0.7329, 0.6946, 0.5437], ["Mg", 0.0454, 0.5809, 0.5463], ["O", 0.9656, 0.6414, 0.884], ["O", 0.9364, 0.3628, 0.7652], ["Mg", 0.5109, 0.2204, 0.5987], ["O", 0.5056, 0.8749, 0.6557], ["O", 0.4237, 0.6712, 0.5898], ["O", 0.2198, 0.729, 0.8788], ["O", 0.3686, 0.8597, 0.9872], ["Mg", 0.8532, 0.1362, 0.6903], ["Mg", 0.8533, 0.8639, 0.6892], ["Hf", 0.9388, 0.6624, 0.6269], ["O", 0.4306, 0.4562, 0.8059], ["O", 0.3945, 0.1852, 0.7832], ["O", 0.4602, 0.5032, 0.4931], ["O", 0.7723, 0.4586, 0.6771], ["Mg", 0.5546, 0.5324, 0.9361], ["O", 0.1277, 0.6357, 0.455], ["O", 0.7663, 0.0023, 0.6636], ["Mg", 0.1323, 0.1595, 0.9128], ["Mg", 0.5562, 0.9817, 0.555], ["Mg", 0.7835, 0.1734, 0.5657], ["O", 0.6421, 0.0974, 0.5941], ["O", 0.6475, 0.5702, 0.5799], ["O", 0.8742, 0.1248, 0.8056]]}, "structure_after_r2scan": {"lattice_angstrom": [[10.88, 0.0, 0.0], [0.0, 10.88, 0.0], [0.0, 0.0, 30.913]], "sites_fractional": [["Si", 0.0351, 0.01, 0.4331], ["Si", 0.2321, 0.2273, 0.4399], ["Si", 0.0232, 0.5307, 0.4444], ["Si", 0.2434, 0.729, 0.4416], ["Si", 0.5347, 0.0252, 0.4433], ["Si", 0.7589, 0.2162, 0.4389], ["Si", 0.5206, 0.524, 0.4427], ["Si", 0.7309, 0.7296, 0.4411], ["Si", 0.1247, 0.3792, 0.4005], ["Si", 0.3824, 0.1244, 0.3982], ["Si", 0.1433, 0.8683, 0.3943], ["Si", 0.3785, 0.6206, 0.3962], ["Si", 0.6355, 0.3722, 0.4026], ["Si", 0.8851, 0.114, 0.3912], ["Si", 0.6249, 0.8738, 0.3985], ["Si", 0.8783, 0.627, 0.3982], ["Si", 0.0035, 0.2544, 0.3521], ["Si", 0.2581, 0.0026, 0.3515], ["Si", 0.0018, 0.7518, 0.3525], ["Si", 0.2504, 0.4972, 0.3528], ["Si", 0.5049, 0.2549, 0.3543], ["Si", 0.7487, 0.9945, 0.3512], ["Si", 0.4995, 0.7515, 0.3526], ["Si", 0.7519, 0.4998, 0.3541], ["Si", 0.125, 0.125, 0.3079], ["Si", 0.375, 0.375, 0.3079], ["Si", 0.125, 0.625, 0.3079], ["Si", 0.375, 0.875, 0.3079], ["Si", 0.625, 0.125, 0.3079], ["Si", 0.875, 0.375, 0.3079], ["Si", 0.625, 0.625, 0.3079], ["Si", 0.875, 0.875, 0.3079], ["Si", 0.0, 0.0, 0.264], ["Si", 0.25, 0.25, 0.264], ["Si", 0.0, 0.5, 0.264], ["Si", 0.25, 0.75, 0.264], ["Si", 0.5, 0.0, 0.264], ["Si", 0.75, 0.25, 0.264], ["Si", 0.5, 0.5, 0.264], ["Si", 0.75, 0.75, 0.264], ["Si", 0.125, 0.375, 0.22], ["Si", 0.375, 0.125, 0.22], ["Si", 0.125, 0.875, 0.22], ["Si", 0.375, 0.625, 0.22], ["Si", 0.625, 0.375, 0.22], ["Si", 0.875, 0.125, 0.22], ["Si", 0.625, 0.875, 0.22], ["Si", 0.875, 0.625, 0.22], ["Si", 0.0, 0.25, 0.176], ["Si", 0.25, 0.0, 0.176], ["Si", 0.0, 0.75, 0.176], ["Si", 0.25, 0.5, 0.176], ["Si", 0.5, 0.25, 0.176], ["Si", 0.75, 0.0, 0.176], ["Si", 0.5, 0.75, 0.176], ["Si", 0.75, 0.5, 0.176], ["Si", 0.125, 0.125, 0.132], ["Si", 0.375, 0.375, 0.132], ["Si", 0.125, 0.625, 0.132], ["Si", 0.375, 0.875, 0.132], ["Si", 0.625, 0.125, 0.132], ["Si", 0.875, 0.375, 0.132], ["Si", 0.625, 0.625, 0.132], ["Si", 0.875, 0.875, 0.132], ["Si", 0.9979, 0.0028, 0.0874], ["Si", 0.2465, 0.2525, 0.0871], ["Si", 0.9952, 0.5034, 0.0872], ["Si", 0.2474, 0.7554, 0.0871], ["Si", 0.4986, 0.9977, 0.0889], ["Si", 0.7422, 0.2578, 0.0885], ["Si", 0.4975, 0.5016, 0.086], ["Si", 0.7474, 0.7492, 0.0859], ["Si", 0.1167, 0.3757, 0.0429], ["Si", 0.3734, 0.1228, 0.0457], ["Si", 0.1262, 0.8858, 0.0412], ["Si", 0.3677, 0.6251, 0.0426], ["Si", 0.6229, 0.3811, 0.0392], ["Si", 0.863, 0.1278, 0.0474], ["Si", 0.6153, 0.8701, 0.0426], ["Si", 0.8719, 0.6267, 0.0396], ["Si", 0.9743, 0.2586, 0.0022], ["Si", 0.2835, 0.9821, 0.9967], ["Si", 0.0098, 0.7503, 0.9986], ["Si", 0.2102, 0.5311, 0.0008], ["Si", 0.5068, 0.2305, 0.0011], ["Si", 0.7151, 0.0255, 0.0046], ["Si", 0.4759, 0.7608, 0.9965], ["Si", 0.7798, 0.4736, 0.9934], ["O", 0.4014, 0.0716, 0.571], ["Mg", 0.3077, 0.0762, 0.6235], ["Mg", 0.4905, 0.4849, 0.6127], ["Mg", 0.891, 0.3652, 0.5239], ["Mg", 0.5965, 0.0392, 0.6547], ["O", 0.5978, 0.3489, 0.6351], ["O", 0.9532, 0.851, 0.6333], ["Hf", 0.3786, 0.5719, 0.7003], ["O", 0.444, 0.3866, 0.7134], ["Hf", 0.8324, 0.2245, 0.8564], ["O", 0.5211, 0.701, 0.9503], ["O", 0.9638, 0.261, 0.6645], ["Mg", 0.126, 0.8358, 0.6565], ["Mg", 0.3438, 0.5834, 0.8607], ["O", 0.12, 0.0505, 0.8], ["O", 0.6716, 0.5301, 0.8424], ["Mg", 0.0287, 0.1991, 0.7713], ["O", 0.8494, 0.0678, 0.8895], ["Mg", 0.3495, 0.7956, 0.7877], ["O", 0.9709, 0.2369, 0.5569], ["Hf", 0.5806, 0.7333, 0.6231], ["O", 0.2757, 0.0383, 0.9475], ["Mg", 0.7073, 0.6147, 0.7059], ["O", 0.7034, 0.2039, 0.7176], ["Hf", 0.4363, 0.1101, 0.9069], ["O", 0.2471, 0.4872, 0.953], ["O", 0.727, 0.8251, 0.8727], ["O", 0.8812, 0.3656, 0.9822], ["O", 0.0266, 0.1728, 0.9633], ["O", 0.3548, 0.008, 0.8538], ["Mg", 0.7576, 0.4347, 0.6102], ["Mg", 0.5573, 0.3623, 0.8507], ["Mg", 0.9489, 0.0113, 0.9445], ["O", 0.4579, 0.4676, 0.8933], ["O", 0.1675, 0.7838, 0.781], ["O", 0.2917, 0.2541, 0.4883], ["O", 0.8441, 0.9115, 0.751], ["O", 0.7614, 0.7201, 0.6569], ["Hf", 0.5611, 0.5995, 0.7958], ["O", 0.6306, 0.6219, 0.4563], ["Hf", 0.6282, 0.359, 0.6985], ["O", 0.116, 0.6902, 0.613], ["O", 0.1984, 0.2219, 0.6259], ["O", 0.9761, 0.4945, 0.493], ["Mg", 0.2406, 0.9034, 0.893], ["O", 0.0812, 0.9836, 0.8989], ["O", 0.1246, 0.124, 0.4532], ["Mg", 0.3658, 0.6531, 0.5268], ["Mg", 0.2603, 0.5987, 0.6056], ["O", 0.1726, 0.3032, 0.7988], ["Mg", 0.5492, 0.7896, 0.8907], ["O", 0.9095, 0.7082, 0.559], ["O", 0.9487, 0.8593, 0.8259], ["Mg", 0.7154, 0.1416, 0.7767], ["Mg", 0.1285, 0.6038, 0.9146], ["Mg", 0.8091, 0.9354, 0.6047], ["O", 0.0329, 0.8072, 0.7125], ["O", 0.2285, 0.5402, 0.5452], ["O", 0.0072, 0.0757, 0.7224], ["O", 0.9988, 0.5756, 0.6888], ["O", 0.7746, 0.7776, 0.488], ["Mg", 0.8104, 0.5478, 0.8851], ["O", 0.0253, 0.231, 0.8629], ["O", 0.9476, 0.4844, 0.5953], ["Mg", 0.4651, 0.0255, 0.8024], ["O", 0.4423, 0.6755, 0.7499], ["O", 0.6963, 0.7161, 0.7728], ["Hf", 0.0565, 0.4165, 0.83], ["O", 0.6594, 0.8345, 0.5754], ["O", 0.9903, 0.9578, 0.4793], ["Hf", 0.1098, 0.6428, 0.7358], ["O", 0.6572, 0.4856, 0.7499], ["Mg", 0.5927, 0.4334, 0.536], ["Mg", 0.322, 0.3059, 0.6638], ["Mg", 0.0403, 0.3059, 0.6086], ["O", 0.6448, 0.1253, 0.453], ["Mg", 0.9965, 0.0356, 0.8479], ["Hf", 0.0294, 0.925, 0.7635], ["Mg", 0.9651, 0.1131, 0.5124], ["O", 0.6383, 0.995, 0.8022], ["O", 0.5217, 0.9513, 0.9149], ["O", 0.2391, 0.2385, 0.7162], ["Hf", 0.3256, 0.3474, 0.7653], ["O", 0.6127, 0.1281, 0.9878], ["O", 0.187, 0.4804, 0.8687], ["Mg", 0.6888, 0.0065, 0.9048], ["Mg", 0.9016, 0.8068, 0.8945], ["Mg", 0.3231, 0.3979, 0.5251], ["Mg", 0.3523, 0.0984, 0.7217], ["Mg", 0.3548, 0.0995, 0.5135], ["Mg", 0.368, 0.8613, 0.6947], ["O", 0.7763, 0.9766, 0.9609], ["Mg", 0.9041, 0.8597, 0.5204], ["O", 0.4524, 0.3617, 0.5654], ["O", 0.3914, 0.9411, 0.7513], ["O", 0.8475, 0.2356, 0.4806], ["O", 0.3285, 0.4782, 0.644], ["O", 0.9646, 0.8214, 0.9557], ["Mg", 0.0775, 0.715, 0.8348], ["O", 0.3097, 0.7709, 0.4854], ["Mg", 0.2507, 0.1477, 0.8273], ["O", 0.4628, 0.7174, 0.8372], ["O", 0.4364, 0.2623, 0.9559], ["O", 0.5894, 0.1856, 0.8845], ["O", 0.8595, 0.0102, 0.5507], ["Mg", 0.9349, 0.4072, 0.7018], ["O", 0.6944, 0.2833, 0.8153], ["O", 0.5458, 0.5941, 0.6684], ["Hf", 0.7576, 0.8592, 0.8049], ["O", 0.1089, 0.6396, 0.9826], ["O", 0.4877, 0.9956, 0.4924], ["Mg", 0.1158, 0.1526, 0.679], ["O", 0.2597, 0.7123, 0.6887], ["O", 0.735, 0.343, 0.5537], ["O", 0.2869, 0.2197, 0.8858], ["O", 0.8804, 0.4103, 0.8538], ["Mg", 0.784, 0.4293, 0.7943], ["O", 0.2358, 0.9785, 0.6702], ["O", 0.0423, 0.5771, 0.7934], ["O", 0.2396, 0.506, 0.7389], ["O", 0.7303, 0.5157, 0.9451], ["Mg", 0.3217, 0.3727, 0.9147], ["O", 0.4433, 0.1492, 0.6618], ["Mg", 0.7349, 0.6925, 0.5431], ["Mg", 0.0475, 0.582, 0.5458], ["O", 0.9662, 0.6429, 0.8846], ["O", 0.9384, 0.3604, 0.7654], ["Mg", 0.5132, 0.2192, 0.5986], ["O", 0.5092, 0.8734, 0.6547], ["O", 0.426, 0.6691, 0.589], ["O", 0.2212, 0.7276, 0.8784], ["O", 0.365, 0.8581, 0.9871], ["Mg", 0.8559, 0.1354, 0.6902], ["Mg", 0.8564, 0.8635, 0.6887], ["Hf", 0.9421, 0.6608, 0.6266], ["O", 0.4336, 0.4548, 0.8063], ["O", 0.3973, 0.1833, 0.7831], ["O", 0.4619, 0.5004, 0.492], ["O", 0.7748, 0.4581, 0.6766], ["Mg", 0.5521, 0.5284, 0.9395], ["O", 0.1272, 0.6369, 0.4546], ["O", 0.77, 0.0023, 0.6626], ["Mg", 0.1349, 0.157, 0.9131], ["Mg", 0.558, 0.9796, 0.5544], ["Mg", 0.7857, 0.1718, 0.5654], ["O", 0.6432, 0.0959, 0.5929], ["O", 0.6499, 0.5686, 0.5795], ["O", 0.8782, 0.1233, 0.805]]}, "definitions": "The barrier for holes is the channel's valence edge less the insulator's, and that for electrons is the insulator's conduction edge less the channel's. By our own rule, the glass's valence edge passes over one filled level for every 20 anions, which in oxides usually puts it 0.2 to 0.7 eV under the highest, and with nitrogen can put it further. Its conduction edge passes over up to as many empty levels that are spread over fewer than ten atoms.", "run_times": ["r²SCAN and HSE06 on the channel's crystal in our DFT code (8 atoms): 26 s on 16 vCPUs (Intel Xeon).", "melt, quench and vibrations of the glass with PET-MAD, 6 runs (121 atoms): 2,111 to 2,794 s each on 4 vCPUs (AMD EPYC).", "r²SCAN relaxation of the glass in our DFT code, 6 runs (121 atoms): 128 to 686 s each on 16 vCPUs (AMD EPYC, Intel Xeon).", "levels of the glass in our DFT code, once with HSE06 and twice with dielectric-dependent PBE0, 6 runs (121 atoms): 360 to 688 s each on 16 vCPUs (AMD EPYC, Intel Xeon).", "melt and quench of the insulator on the channel with PET-MAD, 10 runs (236 atoms): 1,014 to 1,491 s each on 16 vCPUs (AMD EPYC).", "r²SCAN relaxation of the stack in our DFT code, 10 runs (236 atoms): 115 to 279 s each on 16 vCPUs (AMD EPYC, Intel Xeon)."]}